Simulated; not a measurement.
{"formula": "KHTeOF4", "space_group": "P2_1", "property": "surface energy and band edges", "of": {"face": "(1 0 -1)", "termination": "half a plane of F, with half a plane of F at 0.48 Å and Te at 0.74 Å beneath it as cut"}, "method": {"name": "r²SCAN on a slab, with HSE06 for the band edges that are marked so", "program": "dft", "known_error": "In our tests on ten faces, ionisation energies were on average 0.4 eV off in HSE06 and 0.8 in r²SCAN, and up to 1.1 and 1.7 too low (MgO), and seven faces' affinities 0.3 and 0.4 eV off on average, and up to 0.9 and 1.2; the surface energy is untested."}, "notes": ["The band edges are the crystal's own, and leave out the face's states in the gap.", "The cut isn't flat, but goes round some atoms.", "The cut breaks 3.7 K–F (2.64 Å) bonds per nm², besides 3.7 H–F (1.71 Å) contacts, for the two new faces together.", "The slab is bare and stoichiometric. A learned potential (PET-OMat) chose its cut and starting positions, from which r²SCAN relaxed it, with its middle held. A reconstruction may have been missed.", "The values leave out spin–orbit coupling.", "The remaining notes are on the crystal's structure and ground state.", "The gap of a halide in r²SCAN is typically 25 to 35% too narrow, by our tests."], "caution": "The crystal's structure or ground state is in some doubt; see the notes after the results.", "structure": {"cell": {"a": 4.965, "b": 6.824, "c": 7.575, "beta": 105.94}, "sites": [["K", "2a", 0.1686, 0, 0.2911], ["H", "2a", 0.25, 0.4582, 0.3713], ["Te", "2a", 0.4436, 0.9358, 0.8294], ["O", "2a", 0.4304, 0.393, 0.3844], ["F", "2a", 0.0866, 0.0158, 0.6321], ["F", "2a", 0.1722, 0.3418, 0.0387], ["F", "2a", 0.3389, 0.6509, 0.7809], ["F", "2a", 0.4009, 0.7038, 0.179]], "relaxed_in": "r²SCAN", "starting_structure": "a calculated one from the Materials Project", "slab": {"atoms": 80, "thickness_A": 23.1, "surface_cell": {"a": 6.82, "b": 7.83, "gamma": 90.0}}}, "values": {"surface_energy_J_per_m2": 0.16, "ionisation_energy_eV": 7.79, "electron_affinity_eV": 1.96, "ionisation_energy_hse06_eV": 8.44, "electron_affinity_hse06_eV": 1.67, "gap_at_face_eV": 5.59, "filled_surface_states_above_valence_top_eV": 0.24, "tensile_surface_stress_averaged_over_directions_N_per_m": 0.1, "outer_atoms_move_out_from_slab_middle_A": {"F": -0.18}}, "ground_state": {"method": "r²SCAN", "program": "dft", "energy_above_hull_meV_per_atom": 0, "magnetic_order": "none"}, "notes_on_the_results": {"notes": ["Another cut of this face gives 0.13 J/m².", "The remaining notes are on the crystal's structure and ground state.", "The crystal's relaxation moved far from the starting structure."]}, "run_times": {"this_property": ["The learned potential PET-OMat, first guess at the structure, which DFT may not use (16 atoms): 17 s on 4 vCPUs (AMD EPYC).", "The learned potential PET-OMat, screening and relaxations of candidate slabs, 3 runs (at most 128 atoms): from 2.9 min (1 face) to 10 min (14 faces) on 16 vCPUs (AMD EPYC), summing to 16 min.", "r²SCAN relaxation in a fixed cell, 9 runs (cell with vacuum): from 20 s (32 atoms, 12 k-points, 6 steps) to 86 s (80 atoms, 9 k-points, 11 steps) on 16 vCPUs (AMD EPYC), summing to 6.8 min.", "r²SCAN single point, 8 runs (cell with vacuum): from 12 s (32 atoms, 15 k-points) to 30 s (80 atoms, 9 k-points) on 16 vCPUs (AMD EPYC), summing to 2.8 min.", "r²SCAN single point, 8 runs: from 14 s (16 atoms, 54 k-points) to 42 s (48 atoms, 4 k-points, cell with vacuum) on 4 vCPUs (AMD EPYC), summing to 3.4 min.", "r²SCAN single point with band energies, 4 runs (cell with vacuum): from 38 s (48 atoms, 15 k-points, bands at 22 k-points) to 76 s (80 atoms, 9 k-points, bands at 16 k-points) on 16 vCPUs (AMD EPYC), summing to 3.8 min.", "r²SCAN single point with band energies, 2 runs (16 atoms, bands at 1 k-point): 9 s (24 k-points) and 13 s (36 k-points) on 4 vCPUs (AMD EPYC).", "HSE06 single point with band energies (16 atoms, 24 k-points, bands at 5 k-points): 20 s on 16 vCPUs (AMD EPYC).", "HSE06 single point, 4 runs (cell with vacuum): from 33 s (32 atoms, 6 k-points) to 52 s (48 atoms, 4 k-points) on 16 vCPUs (AMD EPYC), summing to 2.8 min.", "Together these used 9.1 vCPU-hours.", "These runs were for 5 cuts of its faces together."]}}